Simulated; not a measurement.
{"formula": "TiPtGe", "space_group": "F-43m", "property": "point defect", "of": {"defect": "Ga on Ge's site"}, "method": {"name": "r²SCAN supercell at one k-point, searched from several starting structures in PBEsol, corrected for its size, and set against HSE06's band edges", "program": "VASP 6.6.1, with our DFT code for the band edges and the permittivity, and pydefect 0.10.1 for the correction", "known_error": "Twenty-four acceptors' levels were 0.26 eV from measured ones on average, and mostly too deep; formation energies were 0.5 eV off for Schottky and Frenkel pairs, nearly all in halides, and a like calculation of neutral oxygen vacancies was 0.8 eV off."}, "notes": ["Charges from +1 to −1 were calculated, in a supercell of 48 atoms whose images lie 10.3 Å apart. There, at one mean-value k-point, away from Γ, VASP relaxed six defect structures with PBEsol, and then, with r²SCAN, the best at each charge that the defect held. A relaxation stops, often at its first step in the second functional, once it is predicted to gain under 4 meV more in the first or 8 meV in the second, and that gain is counted. One that runs out of steps may have up to 50 meV left. The size correction (after Kumagai and Oba) uses a static permittivity of 22.", "This method can miss carriers that trap themselves on low-spin Co in its oxides, so it may miss one on Pt here, and a shallow level may in truth be deep.", "Only the nearest neighbours are listed, so longer bonds may be left out.", "The remaining notes are on the crystal's structure and ground state.", "In an intermetallic compound, boride, carbide or silicide of a transition metal, the gap in r²SCAN can be too wide as well as too narrow.", "With spin–orbit coupling a gap in r²SCAN is usually too narrow, so it needn't be nearer the real one than the gap without."], "caution": "Some of these results are doubtful; see the notes after them.", "structure": {"cell": {"a": 5.948}, "sites": [["Ti", "4a", 0, 0, 0], ["Pt", "4c", 0.25, 0.25, 0.25], ["Ge", "4b", 0.5, 0.5, 0.5]], "relaxed_in": "r²SCAN", "starting_structure": "a calculated one from the Materials Project"}, "values": {"host_band_gap_eV": 1.63, "stable_charges": [0, -1], "transition_levels": [{"charges": "0/-1", "above_valence_band_eV": 0.04, "below_conduction_band_eV": 1.58, "kind": "shallow acceptor"}], "formation_energy_with_fermi_level_at_valence_band_top_eV": {"0": 0.52, "-1": 0.57}, "formation_energy_with_fermi_level_in_mid_gap_eV": -0.25, "growth_for_these_energies": {"favours_the_defect": "most", "chemical_potentials_from_elements_at_0_K_eV": {"Ga": -0.2, "Ge": -0.4}, "in_equilibrium_with": ["solid TiPtGa (structure by analogy)"]}}, "ground_state": {"method": "r²SCAN", "program": "our DFT code", "energy_above_hull_meV_per_atom": 0, "magnetic_order": "none"}, "notes_on_the_results": {"notes": ["Aligned by the mean electrostatic potential, HSE06's valence-band top lies 0.20 eV below r²SCAN's, and its conduction-band bottom 0.33 eV above r²SCAN's, whose gap is 1.09 eV with the supercell's settings. These values leave out spin–orbit coupling, which narrows the ground state's gap by 0.13 eV. Unless it is said below, a deep level stays put while those edges move, so its depth changes by that edge's shift.", "The level (0/−1) is shallow: no deeper state of its hole was found by a search that began in PBEsol, and a hydrogen-like model with a calculated band mass of 1.6 free-electron masses binds it by roughly 0.044 eV.", "At a charge of −1, it has 4 Pt at 2.59 Å and 6 Ti at 2.95 Å, where Ge had 4 Pt at 2.58 Å and 6 Ti at 2.97 Å.", "With the Fermi level at the valence-band top, the formation energy is 0.89 eV at a charge of +1. By these runs that charge is never stable, and in a larger cell the defect may not keep it.", "With the Fermi level less than 1.06 eV below the conduction-band bottom its energy is below zero, so it would form until it had pushed the Fermi level back."]}, "run_times": {"this_property": ["Our DFT code, r²SCAN single point (3 atoms, 6×6×6 k-mesh): 4 s on 4 vCPUs (AMD EPYC).", "Our DFT code, HSE06 single point with band energies (3 atoms, 7×7×7 k-mesh, bands at 3 k-points): 24 s on 16 vCPUs (AMD EPYC).", "Our DFT code, r²SCAN single point with band energies (3 atoms, 7×7×7 k-mesh, bands at 4 k-points): 6 s on 4 vCPUs (AMD EPYC).", "Our DFT code, r²SCAN DFPT Γ-point phonons, permittivity and Born charges with their ground state (3 atoms, 7×7×7 k-mesh, further k-points of its own for the field's response): 13 s on 4 vCPUs (AMD EPYC).", "pydefect, finite-size charge corrections, 6 runs: 2 s each on 4 vCPUs (Intel Xeon), summing to 12 s.", "Its runs, timed or not, include those on the perfect crystal, and any on an element, but not those behind its hull of competing phases."]}}